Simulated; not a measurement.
{"formula": "V3Ir", "space_group": "Pm-3n", "property": "electron–phonon coupling and superconductivity", "method": {"name": "Harmonic phonons and their coupling to the electrons by linear response in PBEsol, with spin–orbit coupling, and then the isotropic Eliashberg equations, with an assumed μ* of 0.13, the conventional value (arXiv:cond-mat/9604124), which we take at the phonons' root mean square energy", "program": "dft", "known_error": "In our tests on 11 heavy superconductors it gave 0.4 to 3.4 times the measured transition temperatures, and typically 0.8 times."}, "notes": ["The mesh of phonons stands for a supercell 14 Å wide. The electrons' smearing of 0.4 eV, with which the phonons were calculated, can hide a weak charge-density wave. For the sums over the Fermi surface, the phonons and their coupling were interpolated onto a much denser mesh.", "The anisotropic transition temperature is from equations that let the gap vary over the Fermi surface, and follow the density of states away from the Fermi level.", "A transition temperature of zero means that none was found down to 0.1 K.", "It's in PBEsol since the DFT code's linear response in r²SCAN doesn't take spin–orbit coupling."], "caution": "Some of these results are doubtful; see the notes after them.", "structure": {"cell": {"a": 4.756}, "sites": [["V", "6c", 0.25, 0, 0.5], ["Ir", "2a", 0, 0, 0]], "relaxed_in": "r²SCAN", "starting_structure": "a measured one from the Crystallography Open Database"}, "values": {"electron_phonon_coupling_lambda": 0.34, "lambda_by_the_element_that_moves": {"V": 0.25, "Ir": 0.08}, "three_lowest_branches_share_of_lambda_percent": 10, "most_strongly_coupled_share_of_the_zone_that_gives_half_of_lambda_percent": 45, "superconducting_temperature_K": 0.0, "superconducting_temperature_at_other_mu_star_K": {"0.10": 0.35, "0.16": 0}, "superconducting_temperature_anisotropic_K": 0.11, "sommerfeld_coefficient_with_phonon_enhancement_mJ_per_K2_per_mol_of_formula_units": 7.7, "states_of_both_spins_at_fermi_level_per_eV_per_atom": 0.61, "plasma_energy_eV": 3.7, "root_mean_square_fermi_speed_1e6_m_per_s": 0.34, "coupling_weighted_logarithmic_mean_phonon_energy_meV": 25, "coupling_weighted_root_mean_square_phonon_energy_meV": 28, "lambda_times_mean_square_phonon_energy_meV2": 260, "phonon_energy_below_which_half_of_lambda_lies_meV": 28, "highest_phonon_energy_meV": 44}, "measured": ["Measured: superconducting temperature 1.71 K (A15).", "Measured: superconducting temperature 1.71 K (A15, composition may be off stoichiometry)."], "ground_state": {"method": "r²SCAN", "program": "dft", "energy_above_hull_meV_per_atom": 0, "magnetic_order": "none"}, "notes_on_the_results": {"notes": ["The values aren't for the structure given, but for the one to which it relaxes again in PBEsol without spin–orbit coupling, where its volume is 1.7% smaller.", "With an eighth of the points on the mesh for the Fermi surface, λ comes out 6% higher. That is usually mostly the coarser mesh's own error, and no error bar. The full mesh's density of states is within 3% of the converged one. The phonons' own mesh wasn't refined. The phonons were calculated directly at none of the wavevectors that would double the primitive cell, so an instability there could be missed.", "The remaining notes are on the crystal's structure and ground state.", "Learned potentials relaxed some other structures of this formula and put them higher, and DFT didn't calculate them, so one may still be lower."]}, "run_times": {"this_property": ["PBEsol single point, 2 runs (8 atoms): 5 s (5×5×5 k-mesh) and 10 s (864 k-points) on 4 vCPUs (AMD EPYC).", "PBEsol relaxation (8 atoms, 500 k-points, 5 steps): 10 s on 4 vCPUs (AMD EPYC).", "PBEsol+SOC DFPT electron–phonon coupling with its ground state, Boltzmann resistivity and Eliashberg equations (8 atoms, 6×6×6 k-mesh, 3×3×3 q-mesh, 18×18×18 fine k- and q-mesh): 5.5 h on 60 vCPUs (AMD EPYC).", "Together these used 329 vCPU-hours."]}}